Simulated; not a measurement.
{"formula": "CaScSb", "space_group": "I4/mmm", "property": "magnetic moments under pressure", "method": {"name": "r²SCAN+rVV10, from cells of slightly less and more volume with the shape and atoms relaxed, at 0 K", "program": "dft", "known_error": "In our tests of r²SCAN on three strongly magnetic metals, the net moment's fall with pressure was within 12% of the measured one in two of them, but three times too small in YFe₂, and in 29 crystals whose d ln m/d ln V was 1 or more, another meta-GGA found no magnetic order in half, and typically differed by a factor of two in the rest."}, "notes": ["The values leave out spin–orbit coupling.", "The remaining notes are on the crystal's structure and ground state.", "r²SCAN+rVV10 can give a metal moments that are too large, or that the real one lacks, and can choose the wrong order."], "caution": "The crystal's structure or ground state is in some doubt; see the notes after the results.", "structure": {"cell": {"a": 4.506, "c": 16.161}, "sites": [["Ca", "4e", 0, 0, 0.1716], ["Sc", "4c", 0, 0.5, 0], ["Sb", "4e", 0, 0, 0.3712]], "relaxed_in": "r²SCAN+rVV10", "starting_structure": "a calculated one, made by putting other elements into a structure from the Materials Project or the Crystallography Open Database and relaxing it with the learned potential PET-OMat"}, "values": {"log_moment_slope_with_log_volume": 0.21, "hydrostatic_bulk_modulus_GPa": 53.7}, "ground_state": {"method": "r²SCAN+rVV10", "program": "dft", "energy_above_hull_meV_per_atom": 0, "magnetic_order": "ferromagnetic", "kind_of_order_is_decided_in_this_method": false}, "notes_on_the_results": {"notes": ["With 2% less and more volume (steps of 0.02 in ln V), and the shape and atoms relaxed, in the same magnetic order, the pressure changes by +1.12 and −1.03 GPa, which is a bulk modulus of 53.7 GPa. Each 1% of volume changes a by 0.35% and c by 0.30%.", "The integral of the spin density's size, which is 0.27 μB per atom, changes by −0.42% when squeezed and by +0.41% when stretched, so d ln m/d ln V is 0.21. The net moment changes by −0.002 and +0.002 μB per formula unit.", "The remaining notes are on the crystal's structure and ground state.", "The magnetic order is undecided, since the lowest states are too close to rank with confidence."]}, "run_times": {"this_property": ["r²SCAN+rVV10 relaxation in a fixed cell, 5 runs (6 atoms, 512 k-points, spin-polarised): from 12 s (1 step) to 17 s (5 steps) on 16 vCPUs (AMD EPYC), summing to 71 s."]}}